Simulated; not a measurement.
{"formula": "Gd2MoO6", "space_group": "C2/c", "property": "phonon spectrum", "method": {"name": "harmonic phonons by finite displacements in r²SCAN", "program": "The DFT code for the forces and phonopy 4.13 for the interpolation, with our own scripts for the force constants and sums", "known_error": "In our tests of r²SCAN on magnetic insulators, mostly with a U, the highest optical frequency at Γ, without any longitudinal shift, was typically 1% from the measured one and at worst 35% (17 crystals), and the entropy, which lacks the spins' part, up to 22% too low (4)."}, "notes": ["The force constants are from frozen waves at 6 distinct wavevectors, on a superlattice that is at least 10 Å across.", "The LO–TO splitting is from Born charges and ε∞ found by perturbation theory with PBEsol+U, on the crystal as relaxed in PBEsol+U, with a U of 4.38 eV on Mo, so the longitudinal modes and the highest frequency are less sure than the rest.", "The optical frequencies at Γ are without the shift of the longitudinal modes.", "The sums over the modes are given whether or not the crystal survives to each temperature, and leave out anharmonicity, thermal expansion and the spins' part.", "An instability between the calculated wavevectors could be missed, as could a weak one to a uniform strain.", "The Debye temperature is that of a Debye spectrum with the same mean frequency, and can lie far from the usual one, which rests on the sound waves.", "The dispersion's lines are in the reciprocal axes of the conventional cell, and run from Γ up to the wave that doubles the primitive cell. A point with * is interpolated, which is least sure for the lowest branches, and can make a real mode imaginary. At ζ = 0 the longitudinal modes have their shift for that direction. Only the lowest and the highest modes are listed, and … stands for the rest.", "Wavevectors q are in the reciprocal axes of the conventional cell.", "The remaining notes are on the crystal's structure and ground state.", "The gap in r²SCAN is typically 20 to 30% too narrow, by our tests.", "r²SCAN can choose the wrong magnetic order, or give one to a crystal that really has none."], "caution": "The crystal's structure or ground state is in some doubt; see the notes after the results.", "values": {"has_imaginary_modes": false, "highest_frequency_cm-1": 879, "optical_frequencies_at_gamma_cm-1": [74, 79, 79, 87, 91, 92, 98, 99, 102, 102, 106, 114, 117, 118, 121, 125, 129, 129, 135, 138, 139, 139, 151, 152, 152, 165, 166, 167, 171, 175, 178, 187, 190, 195, 196, 204, 206, 206, 209, 223, 223, 225, 241, 243, 257, 260, 261, 271, 271, 278, 283, 297, 305, 310, 322, 323, 329, 335, 337, 357, 361, 365, 366, 370, 372, 379, 384, 386, 387, 393, 403, 425, 429, 432, 432, 443, 445, 467, 472, 477, 483, 501, 508, 510, 520, 562, 573, 575, 600, 702, 709, 712, 718, 734, 735, 749, 756, 768, 782, 789, 838, 847, 856, 862, 867], "highest_longitudinal_frequency_at_gamma_cm-1": 874, "frequencies_at_zone_boundary_cm-1": {"q = (1/2, 1/2, 0)": [43, 46, 52, 55, 79, 82, 85, 88, 91, 96, 99, 105, 106, 109, 109, 117, 118, 119, 125, 130, 131, 134, 134, 140, 146, 148, 150, 153, 164, 167, 172, 174, 175, 184, 186, 192, 193, 194, 204, 208, 217, 220, 222, 228, 229, 235, 239, 244, 265, 271, 271, 282, 285, 295, 297, 307, 310, 321, 321, 330, 337, 342, 349, 354, 361, 367, 371, 380, 385, 387, 389, 397, 404, 409, 422, 424, 428, 438, 442, 448, 475, 477, 481, 484, 501, 505, 540, 544, 553, 575, 581, 596, 707, 714, 722, 722, 734, 735, 760, 761, 769, 775, 822, 844, 846, 859, 867, 876], "q = (1, 0, 0)": [50, 51, 54, 54, 61, 78, 78, 84, 89, 93, 109, 110, 112, 114, 115, 118, 119, 124, 126, 127, 128, 131, 138, 141, 142, 151, 155, 158, 165, 167, 167, 172, 178, 181, 182, 182, 197, 198, 198, 205, 212, 215, 224, 232, 233, 234, 234, 252, 255, 266, 269, 284, 300, 302, 302, 304, 306, 315, 322, 332, 334, 344, 356, 359, 360, 370, 371, 381, 382, 384, 387, 389, 394, 404, 410, 428, 432, 443, 444, 444, 474, 478, 479, 481, 504, 507, 539, 553, 556, 573, 583, 592, 704, 712, 719, 729, 729, 738, 747, 759, 786, 787, 818, 846, 857, 858, 861, 879], "q = (1, 0, 1/2)": [68, 68, 75, 75, 85, 85, 93, 93, 98, 98, 101, 101, 105, 105, 110, 110, 123, 123, 125, 125, 141, 141, 147, 147, 152, 152, 156, 156, 168, 168, 172, 172, 184, 184, 187, 187, 196, 196, 205, 205, 210, 210, 237, 237, 243, 243, 252, 252, 279, 279, 285, 285, 304, 304, 316, 316, 317, 317, 331, 331, 339, 339, 366, 366, 374, 374, 380, 380, 389, 389, 394, 394, 410, 410, 413, 413, 420, 420, 446, 446, 475, 475, 489, 489, 501, 501, 515, 515, 542, 542, 575, 575, 698, 698, 738, 738, 747, 747, 755, 755, 789, 789, 821, 821, 852, 852, 857, 857], "q = (1/2, 1/2, 1/2)": [70, 73, 79, 81, 84, 88, 89, 94, 94, 100, 100, 107, 107, 108, 110, 111, 112, 115, 121, 130, 139, 140, 143, 147, 151, 151, 155, 165, 166, 171, 174, 177, 178, 180, 184, 188, 192, 201, 203, 209, 213, 215, 229, 234, 238, 250, 250, 263, 271, 286, 290, 295, 300, 309, 313, 314, 318, 324, 331, 333, 337, 338, 355, 359, 360, 372, 377, 380, 390, 395, 398, 403, 403, 407, 412, 420, 423, 427, 441, 452, 475, 477, 488, 493, 498, 500, 513, 518, 535, 548, 566, 580, 699, 701, 732, 736, 744, 746, 751, 758, 787, 798, 811, 825, 852, 853, 858, 859], "q = (0, 0, 1/2)": [71, 71, 79, 79, 92, 92, 95, 95, 96, 96, 102, 102, 108, 108, 113, 113, 114, 114, 119, 119, 137, 137, 145, 145, 150, 150, 163, 163, 170, 170, 176, 176, 180, 180, 185, 185, 197, 197, 202, 202, 215, 215, 233, 233, 243, 243, 257, 257, 266, 266, 296, 296, 302, 302, 318, 318, 323, 323, 332, 332, 341, 341, 363, 363, 369, 369, 383, 383, 393, 393, 396, 396, 405, 405, 410, 410, 426, 426, 445, 445, 475, 475, 493, 493, 499, 499, 518, 518, 540, 540, 570, 570, 698, 698, 738, 738, 741, 741, 752, 752, 795, 795, 818, 818, 852, 852, 859, 859]}, "dispersion_cm-1": {"(ζ, 0, 0)": {"ζ = 0": [0, 0, 0, 74, 79, 80, 87, 91, 92, 98, 99, 102, 102, 106, 114, 117, 118, "…", 839, 856, 862, 867, 868], "ζ = 1/2*": [28, 29, 54, 63, 72, 79, 83, 84, 87, 92, 98, 108, 110, 112, 113, "…", 844, 856, 860, 862, 875], "ζ = 1": [50, 51, 54, 54, 61, 78, 78, 84, 89, 93, 109, 110, 112, 114, 115, "…", 846, 857, 858, 861, 879]}, "(0, ζ, 0)": {"ζ = 0": [0, 0, 0, 74, 79, 79, 87, 91, 92, 98, 99, 102, 102, 106, 114, 117, 118, "…", 838, 847, 862, 867, 874], "ζ = 1/2*": [31, 41, 65, 68, 68, 73, 77, 95, 95, 97, 103, 105, 107, 112, 113, "…", 845, 846, 862, 862, 878], "ζ = 1": [50, 51, 54, 54, 61, 78, 78, 84, 89, 93, 109, 110, 112, 114, 115, "…", 846, 857, 858, 861, 879]}, "(0, 0, ζ)": {"ζ = 0": [0, 0, 0, 74, 79, 80, 87, 91, 93, 98, 99, 102, 102, 106, 114, 117, 118, "…", 838, 847, 856, 862, 867], "ζ = 1/4*": [43, 43, 70, 83, 85, 87, 90, 91, 95, 98, 98, 101, 102, 107, 113, "…", 827, 849, 855, 861, 862], "ζ = 1/2": [71, 71, 79, 79, 92, 92, 95, 95, 96, 96, 102, 102, 108, 108, 113, 113, 114, 114, 119, 119, 137, 137, 145, 145, 150, 150, 163, 163, 170, 170, "…", 752, 752, 795, 795, 818, 818, 852, 852, 859, 859]}}, "density_of_states": {"bin_width_cm-1": 50, "percent_of_modes": [1, 9, 14, 12, 8, 6, 8, 9, 7, 5, 4, 3, 0, 0, 5, 3, 3, 3]}, "mean_frequency_cm-1": 346, "mean_frequency_by_element_cm-1": {"Gd": 133, "Mo": 284, "O": 428}, "debye_temperature_of_the_mean_frequency_K": 664, "widest_gap_cm-1": 97, "branch_groups": [{"branches": 92, "range_cm-1": [0, 600], "kinetic_energy_percent": {"O": 63, "Gd": 26, "Mo": 11}}, {"branches": 16, "range_cm-1": [697, 879], "kinetic_energy_percent": {"O": 86, "Mo": 14}}], "zero_point_energy_meV_per_atom": 64.4, "vibrational_free_energy_meV_per_atom": {"50 K": 64, "100 K": 62, "200 K": 52, "298 K": 33, "600 K": -59, "1000 K": -238}, "vibrational_entropy_J_per_K_mol_atoms": {"50 K": 1.6, "100 K": 5.9, "200 K": 14.4, "298 K": 21.4, "600 K": 36.5, "1000 K": 48.6}, "isochoric_heat_capacity_J_per_K_mol_atoms": {"50 K": 3.6, "100 K": 9.0, "200 K": 15.8, "298 K": 19.3, "600 K": 23.1, "1000 K": 24.2}, "isochoric_specific_heat_at_298_K_J_per_g_K": 0.343, "mean_on_site_force_constant_N_per_m": {"Gd": 208, "Mo": 786, "O": 213}, "rms_displacement_along_one_axis_at_298_K_Å": {"Gd": 0.07, "Mo": 0.067, "O": 0.088}, "rms_displacement_along_one_axis_at_0_K_Å": {"Gd": 0.031, "Mo": 0.033, "O": 0.057}, "rms_displacement_by_axis_at_298_K_Å": {"Gd": {"a": 0.072, "b": 0.071, "c": 0.069}, "Mo": {"a": 0.067, "b": 0.071, "c": 0.067}, "O": {"a": 0.088, "b": 0.088, "c": 0.089}}}, "structure": {"cell": {"a": 16.542, "b": 11.184, "c": 5.421, "beta": 108.26}, "sites": [["Gd", "4e", 0, 0.1096, 0.25], ["Gd", "4e", 0, 0.6349, 0.25], ["Gd", "8f", 0.1689, 0.1166, 0.881], ["Mo", "8f", 0.1544, 0.3588, 0.4396], ["O", "8f", 0.073, 0.2367, 0.5862], ["O", "8f", 0.0808, 0.4668, 0.4848], ["O", "8f", 0.092, 0.0175, 0.0796], ["O", "8f", 0.1063, 0.2795, 0.1385], ["O", "8f", 0.2276, 0.2971, 0.736], ["O", "8f", 0.2337, 0.4469, 0.3619]], "relaxed_in": "r²SCAN", "starting_structure": "a calculated one from the Materials Project"}, "ground_state": {"method": "r²SCAN", "program": "dft", "energy_above_hull_meV_per_atom": 0, "magnetic_order": "antiferromagnetic", "kind_of_order_is_decided_in_this_method": false}, "notes_on_the_results": {"notes": ["The zone's boundary is listed only where a wave doubles the cell. The softest mode there has 78% of its kinetic energy on Gd and 12% on O.", "The forces are those of its calculated antiferromagnetic order at 0 K.", "The remaining notes are on the crystal's structure and ground state.", "The magnetic order is undecided, since the lowest states are too close to rank with confidence."]}, "run_times": {"this_property": ["r²SCAN single point, 247 runs (spin-polarised): from 69 s (36 atoms, 64 k-points) to 4.3 min (72 atoms, 32 k-points) on 16 vCPUs (AMD EPYC), summing to 12 h.", "PBEsol+U single point (36 atoms, 24 k-points, spin-polarised): 58 s on 4 vCPUs (AMD EPYC).", "PBEsol+U single point (36 atoms, 105 k-points, spin-polarised): 79 s on 16 vCPUs (AMD EPYC).", "PBEsol+U relaxation (36 atoms, 24 k-points, spin-polarised, 7 steps): 55 s on 16 vCPUs (AMD EPYC).", "PBEsol+U single point with band energies, 3 runs (36 atoms, 105 k-points, spin-polarised): from 85 s (bands at 9 k-points) to 2.0 min (bands at 76 k-points) on 16 vCPUs (AMD EPYC), summing to 5.0 min.", "PBEsol+U DFPT permittivity and Born charges with their ground state (36 atoms, 36 k-points, 288-point k-mesh for the field's response in a reduced basis, spin-polarised): 29 min on 32 vCPUs (Intel Xeon).", "phonopy, phonon spectrum and thermal properties from given force constants (36 atoms): 16 s on 4 vCPUs (Intel Xeon).", "phonopy, phonon density of states from given force constants (36 atoms): 5 s on 4 vCPUs (AMD EPYC).", "phonopy, phonon dispersion from given force constants (36 atoms): 3 s on 4 vCPUs (AMD EPYC).", "Together these used 209 vCPU-hours."]}}